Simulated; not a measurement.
{"formula": "C14H10Br2Cu2N4", "space_group": "C2/c", "property": "band gap under pressure", "method": {"name": "r²SCAN+rVV10, from cells of slightly less and more volume with the shape and atoms relaxed, at 0 K", "program": "dft", "known_error": "In our tests of r²SCAN on nine mostly stiff crystals without moments, the gap's dE/d ln V was on average 1.0 eV from the measured one and its dE/dP 7 meV per GPa, though a soft crystal's error per GPa can be many times that."}, "notes": ["Its molecules, chains or layers are only weakly bound to one another, so the modulus, and any slope per GPa, is rough.", "The remaining notes are on the crystal's structure and ground state.", "r²SCAN binds monovalent Cu in halides too weakly against divalent Cu and the metal, by 0.3 to 0.5 eV for each Cu atom in our tests against measurement. So it makes the real CuCl, CuBr and CuI unstable, and halides with less Cu too stable.", "r²SCAN+rVV10 puts Cu's and Ag's filled d levels too high, so such a compound's gap is typically 0.6 to 1.1 eV too narrow, and can close."], "caution": "Some of these results are doubtful; see the notes after them.", "structure": {"cell": {"a": 10.616, "b": 16.894, "c": 9.164, "beta": 112.8}, "sites": [["Cu", "8f", 0.02, 0.1578, 0.1233], ["C", "8f", 0.0017, 0.0735, 0.8263], ["C", "8f", 0.0206, 0.2098, 0.8331], ["C", "8f", 0.0727, 0.2777, 0.9394], ["C", "8f", 0.1266, 0.3252, 0.1937], ["C", "8f", 0.1272, 0.3452, 0.8986], ["C", "8f", 0.1727, 0.3963, 0.1576], ["C", "8f", 0.1733, 0.4062, 0.0072], ["N", "8f", 0.0194, 0.1408, 0.9076], ["N", "8f", 0.0735, 0.268, 0.0862], ["H", "8f", -0.0045, 0.0185, 0.884], ["H", "8f", 0.1308, 0.3131, 0.3117], ["H", "8f", 0.1349, 0.3496, 0.7846], ["H", "8f", 0.2095, 0.4423, 0.2465], ["H", "8f", 0.2132, 0.4601, 0.9774], ["Br", "8f", 0.1952, 0.1108, 0.3757]], "relaxed_in": "r²SCAN+rVV10", "starting_structure": "a measured one from the Crystallography Open Database"}, "values": {"gap_slope_with_pressure_meV_per_GPa": -77.7, "gap_slope_with_log_volume_eV": 0.7, "least_direct_gap_slope_with_log_volume_eV": 0.7, "hydrostatic_bulk_modulus_GPa": 9.1}, "ground_state": {"method": "r²SCAN+rVV10", "program": "dft", "energy_above_hull_meV_per_atom": 246, "band_gap_eV": 0.76, "magnetic_order": "none"}, "notes_on_the_results": {"notes": ["With 2% less and more volume (steps of 0.02 in ln V), and the shape and atoms relaxed, the pressure changes by +0.20 and −0.17 GPa, which is a bulk modulus of 9.1 GPa. Each 1% of volume changes a by 0.61%, b by 0.29% and c by −0.03%, and the angles too.", "The r²SCAN+rVV10 gap changes by −13 meV when squeezed and by +15 meV when stretched, so dE/d ln V is 0.70 eV and dE/dP is −77.7 meV per GPa.", "The gap stays direct, so the least direct gap has nearly the same slope.", "A slope of under 1 eV in the volume is within the method's error, so even its sign is unsure."]}, "run_times": {"this_property": ["r²SCAN+rVV10 relaxation in a fixed cell, 9 runs (64 atoms, 60 k-points): from 28 s (1 step) to 4.2 min (8 steps) on 16 vCPUs (Intel Xeon), summing to 16 min.", "r²SCAN+rVV10 single point with band energies, 3 runs (64 atoms): from 38 s (36 k-points, bands at 38 k-points) to 46 s (30 k-points, bands at 23 k-points) on 16 vCPUs (Intel Xeon), summing to 2.1 min.", "Together these used 4.9 vCPU-hours."]}}